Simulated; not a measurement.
{"formula": "LiCl", "space_group": "Fm-3m", "property": "sound speeds, the Debye temperature, and rough estimates of the thermal conductivity", "method": {"name": "Christoffel's equation for sound, starting from the crystal as relaxed in vdW-DF3-opt2", "program": "VASP 6.6.1", "run_in": "vdW-DF3-opt2", "by_quantity": ["Debye temperature, longitudinal speed of sound, transverse speed of sound: vdW-DF3-opt2, from the elastic constants"], "in_general": "The elastic constants, from strained cells in the ground state's own method, give the speeds and the Debye temperature. Cahill's model gives the conductivity of a glass, and Slack's formula a rough one for the crystal, with no scattering calculated and the anharmonicity guessed from Poisson's ratio. In our test on 51 measured crystals, with r²SCAN's elastic constants, Slack's was typically off by a factor of 2.6, either way. The ground state's own program gives the stresses. Our own scripts fit the elastic constants to them, and apply the published formulas."}, "structure": {"cell": {"a": 5.077}, "sites": [["Li", "4a", 0, 0, 0], ["Cl", "4b", 0.5, 0.5, 0.5]], "relaxed_in": "vdW-DF3-opt2", "starting_structure": "a measured one from the Crystallography Open Database"}, "values": {"longitudinal_sound_speed_of_a_polycrystal_in_km/s": 5.64, "shear_sound_speed_of_a_polycrystal_in_km/s": 3.38, "Debye_mean_of_the_sound_speeds_in_km/s": 3.73, "highest_sound_speed_in_any_direction_in_km/s": 5.76, "lowest_sound_speed_in_any_direction_in_km/s": 3.16, "acoustic_impedance_of_a_polycrystal_in_MRayl": 12.1, "Debye_temperature_from_the_elastic_constants_in_K": 438, "least_lattice_thermal_conductivity_at_300_K_by_Cahill's_model_in_W/(m_K)": 0.95, "lattice_thermal_conductivity_at_300_K_by_Slack's_formula_in_W/(m_K)": 16.5}, "notes_on_the_results": {"notes": ["Sound, from the elastic constants by VASP's vdW-DF3-opt2: in a polycrystal 5.64 km/s lengthwise and 3.38 in shear, from a bulk modulus of 35.7 GPa, a shear modulus of 24.5 GPa and a density of 2.15 g/cm³. Its acoustic impedance is 12.1 MRayl.", "The three waves' speeds in km/s are 5.47, 3.53 and 3.53 along a. Over all directions they range from 3.16 to 5.76.", "Debye temperature: 438 K, from a mean speed of 3.73 km/s, which is over the single crystal's directions and weights the slowest waves most.", "Cahill's model gives 0.95 W/(m K) at 300 K for the conductivity that its lattice would have as a glass, which is roughly the least that it could have.", "Slack's formula gives 16 W/(m K) at 300 K, for 2 atoms in the primitive cell and a Grüneisen parameter of 1.37, which is only guessed from Poisson's ratio, 0.22. No scattering of phonons was calculated."]}, "run_times": {"this_calculation": ["The learned potential PET-OMat, finite-difference Hessian to precondition DFT's relaxation, 2 runs (2 atoms): 1 s each on 4 vCPUs (AMD EPYC).", "VASP, vdW-DF3-opt2 relaxation in a fixed cell for the elastic constants, 2 runs (2 atoms, 8×8×8 k-mesh, 1 step): 11 to 12 s each on 16 vCPUs.", "Together these used 6.3 vCPU-minutes."]}}